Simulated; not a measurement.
{"formula": "C8H8Cl2N2", "space_group": "P2_1/c", "property": "Bader charges", "method": {"name": "r²SCAN+rVV10, with Bader's analysis of the density", "program": "our DFT code", "known_error": "In our tests on over 100 crystals, our DFT code's and VASP's mean charges of an element differed by 0.01 e in the median, and by about 0.3 e at most, in perchlorates, where our DFT code's match a calculation with all the electrons."}, "notes": ["Sites are numbered by element in the order of the structure's list, and are given only where an element's atoms differ by 0.05 e or more.", "A Bader charge is not an oxidation state: in a salt it's usually smaller, and in an alloy it also counts how the atoms share the space.", "Our own script averages the atoms' charges, and gives any maximum of the density on a bond between two like atoms of a non-metal or metalloid to those atoms.", "The remaining notes are on the crystal's structure and ground state.", "In a crystal of molecules, the gap in r²SCAN+rVV10 was typically 35 to 45% narrower than by G₀W₀ in our tests."], "values": {"mean_charges_e": {"C": 0.26, "H": 0.21, "N": -1.35, "Cl": -0.51}, "charges_of_unlike_sites_e": {"C1": 0.13, "C2": 1.15, "C3": 0.4, "C4": 0.01, "C5": 0.39, "C6": -0.03, "C7": 0.01, "C8": -0.02, "H1": 0.14, "H2": 0.13, "H3": 0.54, "H4": 0.09, "H5": 0.53, "H6": 0.07, "H7": 0.09, "H8": 0.1, "Cl1": -0.76, "Cl2": -0.26}, "mean_basin_volumes_Å3": {"C": 9.5, "H": 5.5, "N": 13.8, "Cl": 33.9}}, "structure": {"cell": {"a": 6.918, "b": 9.36, "c": 13.922, "beta": 103.92}, "sites": [["C", "4e", 0.1676, 0.1728, 0.1353], ["C", "4e", 0.2061, 0.1912, 0.5901], ["C", "4e", 0.241, 0.0296, 0.4804], ["C", "4e", 0.2461, 0.5457, 0.8951], ["C", "4e", 0.2717, 0.5376, 0.0732], ["C", "4e", 0.2855, 0.6906, 0.9065], ["C", "4e", 0.3134, 0.683, 0.0845], ["C", "4e", 0.3205, 0.7423, 0.4994], ["H", "4e", 0.0519, 0.1107, 0.0864], ["H", "4e", 0.1271, 0.1933, 0.2049], ["H", "4e", 0.1817, 0.2525, 0.4418], ["H", "4e", 0.218, 0.495, 0.8232], ["H", "4e", 0.2414, 0.0579, 0.7124], ["H", "4e", 0.2883, 0.755, 0.8423], ["H", "4e", 0.338, 0.7355, 0.1557], ["H", "4e", 0.3525, 0.6289, 0.504], ["N", "4e", 0.2018, 0.1713, 0.495], ["N", "4e", 0.2494, 0.0679, 0.6391], ["Cl", "4e", 0.1571, 0.0903, 0.8426], ["Cl", "4e", 0.3893, 0.0634, 0.1613]], "relaxed_in": "r²SCAN+rVV10", "starting_structure": "a measured one from the Crystallography Open Database"}, "ground_state": {"method": "r²SCAN+rVV10", "program": "our DFT code", "energy_above_hull_meV_per_atom": 248, "magnetic_order": "none"}, "notes_on_the_results": {"notes": ["The remaining notes are on the crystal's structure and ground state.", "Its volume ends 6% smaller than in the measured structure from which it began. The calculation leaves out thermal and zero-point expansion."]}, "run_times": {"this_property": ["Our DFT code, r²SCAN+rVV10 single point with Bader charges (80 atoms, 48 k-points): 48 s on 16 vCPUs (Intel Xeon)."]}}